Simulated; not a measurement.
{"formula": "Ta3Au", "space_group": "P4/mmm", "property": "electric field gradients and quadrupole couplings", "method": {"name": "r²SCAN", "program": "dft", "known_error": "These runs use's own PAW data, which differ from the ground state's."}, "notes": ["The gradients are for atoms at rest. Vzz is the tensor's principal value of largest size. A coupling is the size of eQVzz/h, for the isotope's tabulated quadrupole moment Q (Stone, IAEA, INDC(NDS)-0833, 2021). A site's number counts its element's sites in the structure's order.", "Spin–orbit coupling is left out, which can move the gradients at and beside Ta and Au. In our tests it moved some heavy elements' by next to nothing, and Bi's in Bi₂Se₃ by over half."], "caution": "Some of these results are doubtful; see the notes after them.", "structure": {"cell": {"a": 3.373, "c": 6.239}, "sites": [["Ta", "1a", 0, 0, 0], ["Ta", "2h", 0.5, 0.5, 0.2422], ["Au", "1b", 0, 0, 0.5]], "relaxed_in": "r²SCAN", "starting_structure": "a calculated one from the Alexandria database"}, "values": {"sites": {"Ta1": {"Vzz_1e21_V_per_m2": 20.6, "asymmetry": 0.0, "isotope": "181Ta", "quadrupole_coupling_size_MHz": 1576, "highest_NQR_line_MHz": 338}, "Ta2": {"Vzz_1e21_V_per_m2": 8.63, "asymmetry": 0.0, "isotope": "181Ta", "quadrupole_coupling_size_MHz": 662, "highest_NQR_line_MHz": 142}, "Au": {"Vzz_1e21_V_per_m2": -16.3, "asymmetry": 0.0, "Vzz_axis": "along c (towards a neighbouring Ta)", "isotope": "197Au", "quadrupole_coupling_size_MHz": 215, "highest_NQR_line_MHz": 108}}}, "ground_state": {"method": "r²SCAN", "program": "dft", "energy_above_hull_meV_per_atom": 71, "magnetic_order": "none"}, "notes_on_the_results": {"notes": ["By Löwdin's projections in the DFT code, Au's d orbitals hold 9.45 electrons, and dxy + dx²−y² − (dxz + dyz)/2 − dz² is +0.04, with z along the axis of Vzz. These counts move charge from anions to cations, so they compare only between sites with like neighbours, and to about 0.03 electron. A positive imbalance makes Vzz more positive, but uneven p orbitals, which aren't counted, often outweigh it.", "The gradient at Au is less sure than the known error says. Those of linear gold(I) were 11 to 38% too small, and those of square-planar gold(III) up to 1.9 mm/s off, most of all where the measured one is near zero.", "At Ta1 and Ta2, a coarser mesh of k-points may change the gradient by up to a quarter, or by 0.04 × 10²¹ V/m² where it is small.", "The remaining notes are on the crystal's structure and ground state.", "Another structure of this formula, one built by analogy with a form of Nb₃Au, in space group Cmmm, lies 22 meV per atom below the crystal.", "Another structure of this formula, a measured one (COD 1510309) in space group Pm-3n, lies 17 meV per atom below the crystal."]}, "run_times": {"this_property": ["r²SCAN single point with electric field gradients (4 atoms, 13,824 k-points): 4.1 min on 4 vCPUs (Intel Xeon).", "r²SCAN single point with electric field gradients on a coarser k-mesh as a check (4 atoms, 5,202 k-points): 38 s on 4 vCPUs (Intel Xeon).", "r²SCAN single point (4 atoms, 3,072 k-points): 23 s on 4 vCPUs (Intel Xeon).", "Together these used 20 vCPU-minutes."]}}